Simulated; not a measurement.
{"formula": "CsTlNbBr6", "space_group": "C2/c", "property": "refractive index and optical absorption", "method": {"name": "r²SCAN+rVV10 by independent particles, moved to HSE06's gap, without excitons, local fields, phonons or spin–orbit coupling", "program": "dft", "known_error": "We have no test on magnets, and in our tests on 54 other crystals with direct gaps over 1.2 eV, it missed the refractive index measured below the gap by 3% on average."}, "notes": ["Spin–orbit coupling, which is left out, may change the gap and this spectrum.", "The onsets share the error of HSE06's gap. In our one test on a magnet of a 4d or 5d metal HSE06's gap was about 2 eV wider than the measured one, and in 44 magnetic insulators of 3d metals it missed by 0.7 eV on average.", "The remaining notes are on the crystal's structure and ground state.", "Without a U, the gap in r²SCAN+rVV10 of a compound with moments on an open d shell can be several times too narrow.", "r²SCAN+rVV10 can choose the wrong magnetic order, or give one to a crystal that really has none."], "caution": "Some of these results are doubtful; see the notes after them.", "structure": {"cell": {"a": 8.681, "b": 11.274, "c": 13.771, "beta": 95.61}, "sites": [["Cs", "4a", 0, 0, 0], ["Tl", "4e", 0, 0.2581, 0.25], ["Nb", "4e", 0, 0.6532, 0.25], ["Br", "8f", 0.1561, 0.4882, 0.3448], ["Br", "8f", 0.1783, 0.192, 0.8459], ["Br", "8f", 0.1792, 0.3385, 0.6127]], "relaxed_in": "r²SCAN+rVV10", "starting_structure": "a calculated one from the Alexandria database"}, "values": {"refractive_index_at_long_wavelengths": 2.01, "electronic_permittivity": 4.05, "refractive_index_at_589_nm": 2.02, "refractive_index_at_589_nm_by_polarisation": {"at 27° from c": 1.98, "along b": 1.99, "at 22° from a": 2.08}, "birefringence_at_long_wavelengths": 0.153, "birefringence_at_589_nm": 0.108, "abbe_number": null, "onset_of_direct_absorption_at_1_per_μm_eV": 1.54, "onset_above_band_gap_eV": 0.15, "onset_of_direct_absorption_at_10_per_μm_eV": 3.27, "direct_absorption_at_589_nm_per_μm": 0, "efficiency_of_an_ideal_solar_cell_0.5_μm_thick_by_direct_absorption_percent": 11.4}, "ground_state": {"method": "r²SCAN+rVV10", "program": "dft", "energy_above_hull_meV_per_atom": 98, "magnetic_order": "ferromagnetic", "kind_of_order_is_decided_in_this_method": false}, "notes_on_the_results": {"notes": ["Every transition is moved up by 1.03 eV, which makes the least direct gap 1.52 eV, as in HSE06. The band gap in HSE06 is 1.40 eV, and without phonons nothing is absorbed between the two.", "The transition across r²SCAN+rVV10's least direct gap, at Γ, is forbidden or nearly so: its Kane energy 2|p|²/m is under 0.01 eV. The first transition at that point whose mean Kane energy is 1 eV or more lies 2.31 eV higher.", "The polarisations' onsets lie close together: their spread, from where one reaches 1 per μm to where all do, is 0.01 eV.", "Up to 9 eV, the mean ε₂, smoothed by 0.1 eV, has 5 peaks, of which the lowest in energy and the most prominent are 1.3 at 1.7 eV, 2.9 at 4.4 eV, 4.3 at 6.5 eV and 4.9 at 7.4 eV.", "The mean index rises by 0.2531 from 656 to 486 nm, for an Abbe number of 4.0, which doesn't count, since the crystal absorbs at or near those wavelengths.", "Sunlight (AM1.5G) offers 32.9 mA/cm² above the band gap of 1.40 eV, of which a film 500 nm thick on a mirror, with no reflection at its front, absorbs 11.5 by direct transitions. With only the radiative loss of a perfect absorber with that gap, a film's efficiency would be 11.4%. That is as uncertain as the absorption near the edge.", "The shift exceeds the gap that it corrects, so the strength of the absorption near the edge is uncertain. Where that absorption is strong, the index is uncertain too, even at long wavelengths. In a magnet one shift for all transitions is crude, and those within an ion's own shell, which colour many such crystals, are missing. With Tl, spin–orbit coupling could lower the edge by anything from almost nothing to about 1.2 eV, and no value from this spectrum is corrected for that. If p, d or f levels of Tl form a band edge, spin–orbit coupling mixes them, which can brighten a weak or forbidden transition, though not one that parity forbids.", "The remaining notes are on the crystal's structure and ground state.", "The crystal's relaxation began in space group P-31c with 18 atoms in the primitive cell, and didn't keep that symmetry.", "The magnetic order is undecided, since the lowest states are too close to rank with confidence."]}, "run_times": {"this_property": ["HSE06 single point with band energies (18 atoms, 12 k-points, bands at 5 k-points, spin-polarised): 62 s on 32 vCPUs (Intel Xeon).", "r²SCAN+rVV10 single point with independent-particle optics (18 atoms, 72 k-points, 36-point k-mesh for the optics, 201 bands, k·p interpolation between the k-points, spin-polarised): 39 s on 16 vCPUs (AMD EPYC).", "r²SCAN+rVV10 single point with independent-particle optics (18 atoms, 72 k-points, 1 k-point for the optics, 35 empty bands, spin-polarised): 1.8 min on 16 vCPUs (Intel Xeon).", "Together these used 73 vCPU-minutes."]}}